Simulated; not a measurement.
{"formula": "NaAu2Sb2", "space_group": "C2/m", "property": "plasma frequency and Fermi velocity", "method": {"name": "r²SCAN+rVV10", "program": "The DFT code and BoltzTraP2 26.3.1", "known_error": "In our tests on 28 metals, its plasma frequencies missed the measured ones by 13% in the median and were mostly too high, most of all in the magnets Fe and FeSn, at 1.7 and 2.6 times the measured."}, "notes": ["BoltzTraP2 interpolated the bands from 1272 irreducible k-points. The sums over the Fermi surface are at 300 K, without spin–orbit coupling. The plasma frequency is Drude's, unscreened. All electrons are taken to have one mean free path λ, which isn't calculated. Correlations that make electrons heavier are left out."], "values": {"plasma_frequency_eV": 3.92, "rms_fermi_velocity_1e5_m_per_s": 8.19, "resistivity_times_mean_free_path_1e-16_ohm_m2": 26.9, "lowest_plasma_frequency_eV": 2.57, "highest_plasma_frequency_eV": 5.15, "resistivity_times_mean_free_path_along_best_axis_1e-16_ohm_m2": 16.2, "resistivity_times_mean_free_path_along_worst_axis_1e-16_ohm_m2": 56.4}, "structure": {"cell": {"a": 11.957, "b": 4.551, "c": 5.009, "beta": 116.5}, "sites": [["Na", "2a", 0, 0, 0], ["Au", "4i", 0.22, 0, 0.8234], ["Sb", "4i", 0.3766, 0, 0.4826]], "relaxed_in": "r²SCAN+rVV10", "starting_structure": "a calculated one, made by putting other elements into a structure from the Materials Project or the Crystallography Open Database and relaxing it with the learned potential PET-OMat"}, "ground_state": {"method": "r²SCAN+rVV10", "program": "dft", "energy_above_hull_meV_per_atom": 30, "magnetic_order": "none"}, "notes_on_the_results": {"notes": ["The plasma frequency is 5.15 eV along b, 3.60 at 14° from the normal to the bc plane and 2.57 at 14° from c, with a root mean square of 3.92. On their own k-mesh, these sums have 0.21 states per eV and atom at the Fermi level.", "The resistivity times λ is 16.2 × 10⁻¹⁶ Ω m² along b, 30.9 at 15° from the normal to the bc plane and 56.4 at 15° from c, with a harmonic mean of 26.9."]}, "run_times": {"this_property": ["r²SCAN+rVV10 single point with band energies, 5 runs (5 atoms, 384 k-points): from 6 s (bands at 172 k-points) to 26 s (bands at 1,272 k-points) on 16 vCPUs (Intel Xeon), summing to 69 s.", "BoltzTraP2, band interpolation and Boltzmann transport, 3 runs (5 atoms, 4 bands): from 8 s (172 irreducible k-points) to 10 s (1,272 irreducible k-points) on 4 vCPUs (Intel Xeon), summing to 26 s.", "Together these used 20 vCPU-minutes."]}}